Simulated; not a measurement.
{"formula": "NbV4Ru5", "space_group": "P4/mmm", "property": "Mössbauer parameters", "of": {"nucleus": "99Ru"}, "method": {"name": "r²SCAN", "program": "dft", "known_error": "In our tests its isomer shifts missed 11 measured ones by 0.06 mm/s on average, of a range of 1.9."}, "notes": ["The parameters are for atoms at rest. Velocities are for the γ ray of 89.4 keV. The coupling is eQVzz, for the excited level's tabulated quadrupole moment Q of +231 mb (Stone, IAEA, INDC(NDS)-0833, 2021). A site's number counts its element's sites in the structure's order.", "The hyperfine field rests on the calculated magnetic order, leaves out its orbital and dipolar parts, which can be as large, and isn't given as a value. In our tests on two oxides, with parallel spins, it was 0.9 and 2.9 times the measured one.", "The isomer shift is against Ru metal, from the density at the nucleus by a straight line that is fitted to the measured shifts of 11 sites. Four of those are complex ions, which we calculated in salts of our own choice. We haven't compared this nucleus's calculated couplings with measured ones.", "The gradients are those of the magnetic state, whose order, uneven filling of the orbitals or slight distortion can give a site a gradient or an asymmetry that the structure's symmetry forbids.", "The remaining notes are on the crystal's structure and ground state.", "r²SCAN can give a metal moments that are too large, or that the real one lacks, and can choose the wrong order."], "caution": "The crystal's structure or ground state is in some doubt; see the notes after the results.", "structure": {"cell": {"a": 2.954, "c": 15.935}, "sites": [["Nb", "1a", 0, 0, 0], ["V", "2g", 0, 0, 0.2096], ["V", "2g", 0, 0, 0.404], ["Ru", "1d", 0.5, 0.5, 0.5], ["Ru", "2h", 0.5, 0.5, 0.1258], ["Ru", "2h", 0.5, 0.5, 0.3107]], "relaxed_in": "r²SCAN", "starting_structure": "a calculated one from the Open Quantum Materials Database"}, "values": {"sites": {"Ru1": {"isomer_shift_mm_per_s": 0.09, "quadrupole_coupling_mm_per_s": 0.19, "Vzz_1e21_V_per_m2": 2.41, "asymmetry": 0, "Vzz_axis": "along c", "contact_hyperfine_field_T": null}, "Ru2": {"isomer_shift_mm_per_s": 0.08, "quadrupole_coupling_mm_per_s": -0.39, "Vzz_1e21_V_per_m2": -5.05, "asymmetry": 0, "Vzz_axis": "along c", "contact_hyperfine_field_T": null}, "Ru3": {"isomer_shift_mm_per_s": 0.09, "quadrupole_coupling_mm_per_s": 0.08, "Vzz_1e21_V_per_m2": 1.09, "asymmetry": 0, "Vzz_axis": "along c", "contact_hyperfine_field_T": null}}, "mean_isomer_shift_mm_per_s": 0.09}, "ground_state": {"method": "r²SCAN", "program": "dft", "energy_above_hull_meV_per_atom": 23, "magnetic_order": "antiferromagnetic", "kind_of_order_is_decided_in_this_method": false}, "notes_on_the_results": {"notes": ["At Ru1 the calculation gives a contact hyperfine field of size 5.1 T.", "At Ru2 the calculation gives a contact hyperfine field of size 0.1 T.", "At Ru3 the calculation gives a contact hyperfine field of size 2.7 T.", "By Löwdin's projections, Ru1's d orbitals hold 7.35 electrons, and dxy + dx²−y² − (dxz + dyz)/2 − dz² is +0.03, with z along the axis of Vzz; Ru2's d orbitals hold 7.30 electrons, and dxy + dx²−y² − (dxz + dyz)/2 − dz² is −0.08, with z along the axis of Vzz; Ru3's d orbitals hold 7.34 electrons, and dxy + dx²−y² − (dxz + dyz)/2 − dz² is +0.02, with z along the axis of Vzz. These counts move charge from anions to cations, so they compare only between sites with like neighbours, and to about 0.03 electron. A positive imbalance makes Vzz more positive, but uneven p orbitals, which aren't counted, often outweigh it.", "The remaining notes are on the crystal's structure and ground state.", "The magnetic order is undecided, since the lowest states are too close to rank with confidence."]}, "run_times": {"this_property": ["r²SCAN single point with electric field gradients, 2 runs (20 atoms, spin-polarised): 63 s (324 k-points) and 2.4 min (676 k-points) on 16 vCPUs (AMD EPYC).", "r²SCAN single point (20 atoms, 338 k-points, spin-polarised): 43 s on 16 vCPUs (AMD EPYC).", "Together these used 67 vCPU-minutes."]}}